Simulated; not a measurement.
{"title": "Cu dissolved in θ-TaN", "series": ["Cu in conducting nitrides, between the sites", "Cu in conducting nitrides, on a metal's site", "Cu in conducting nitrides, on a non-metal's site", "Guests in θ-TaN, between the sites", "Guests in θ-TaN, on the N site", "Guests in θ-TaN, on the Ta site"], "method": "Plane-wave PAW DFT in our DFT code, in a neutral periodic cell of the ideal crystal, of fixed size, at 0 K, with no zero-point energy or spin–orbit coupling. The learned potentials PET-MAD-S 1.6 and PET-OMat-S 1.0 proposed starting structures, and give none of the values. r²SCAN relaxed them with quicker settings: a 2×2×2 k-mesh, a smearing of 0.2 eV, coarser grids, larger cores for a host's late metals, and plane waves that fade out around 390 eV. r²SCAN's energies are single points at those structures, on a 6×6×6 mesh (interpolated from a coarser one) with that cutoff at 510 eV and a search for lower electronic and magnetic states, and are extrapolated from a smearing of 0.1 eV to none. PBEsol, RPBE and optB86b-vdW gave single points on the coarse mesh, with spin only where r²SCAN has moments and with those structures stretched to each one's own lattice, and take r²SCAN's correction for the mesh. This case's routes are from a second and harder search, with starts from two learned potentials, which found a lower path or form than the usual one. Tantalum has 13 valence electrons.", "definitions": "A solution energy is that of putting one guest atom in the crystal, and is positive where that costs energy. The guest comes from face-centred cubic Cu. A removed host atom goes to a reservoir at either of two limits. Each is where the host meets that pure element (body-centred cubic Ta; N₂ gas) or, if that comes first, where the other element's vacancies cost nothing. Each method has its own limits, which are named as in r²SCAN. These are outer bounds, which ignore antisites, the host's other compounds and any that the guest would form. A relaxation volume is by how much the defect would swell the crystal at a fixed shape (which the bulk modulus also assumes), from the cell's pressure. The strain energy is roughly what that swelling would take off the solution energy, and hasn't been taken off. A route's highest saddle includes the making of any vacancy, and so is its activation energy in equilibrium, along its easiest direction. Routes and sites that aren't listed aren't compared, and may be lower.", "known_errors": "These solution energies haven't been checked against measurements. Interstitials' barriers in compounds haven't been checked against measurements. In compounds, activation energies were on average 51% off the measured ones, and 9 of 10 were too high. That misses our mark for the values. In tests, a final mesh 1.6 times as dense moved 9 solution energies by 0.03 eV on average (0.9% of their size, and 0.06 eV at most). Cells of twice the size moved 15 solution energies by 0.05 eV on average (1.4% of their size, and 0.19 eV at most). VASP in our DFT code's place moved 9 solution energies by 0.01 eV on average (0.3% of their size, and 0.03 eV at most).", "doubts": ["Some of these results are doubtful; see the notes after them."], "host": {"name": "θ-TaN", "structure": "WC type", "space_group": "P-6m2 (187)", "r²SCAN lattice constants, Å": [2.936, 2.936, 2.885], "r²SCAN bulk modulus, GPa": 357, "supercell": "128 sites, at least 11.54 Å from their images", "formation energy, eV per atom": {"r²SCAN": -1.33, "PBEsol": -1.33, "RPBE": -0.94, "optB86b-vdW": -1.33}, "r²SCAN mean Bader charges, e": {"Ta": 1.66, "N": -1.66}, "r²SCAN chemical potentials, in eV from the pure elements'": {"Ta-rich": {"Ta": 0.0, "N": -2.65}, "N-rich": {"Ta": -2.65, "N": 0.0}}}, "sites": {"on the Ta site": {"solution energy, eV": {"against pure Ta": {"r²SCAN": 4.19, "PBEsol": 4.01, "RPBE": 3.72, "optB86b-vdW": 4.0}, "Ta-rich": {"r²SCAN": 4.19, "PBEsol": 4.01, "RPBE": 3.72, "optB86b-vdW": 4.0}, "N-rich": {"r²SCAN": 1.54, "PBEsol": 1.35, "RPBE": 1.83, "optB86b-vdW": 1.33}}, "agreement": "r²SCAN, PBEsol, RPBE and optB86b-vdW put its value against pure Ta from 3.72 to 4.19 eV, a spread of 11% of r²SCAN's value.", "in r²SCAN": {"guest's nearest atoms' distances, Å": {"N": [2.32, 2.33, 2.33, 2.33, 2.33, 2.33], "Ta": [2.81, 2.81, 2.91, 2.91, 2.91, 2.91, 2.91, 2.91]}, "guest's Bader charge, e": 0.48, "guest's Bader volume, Å³": 10.4, "guest's moment, μB": 0.0, "relaxation volume, Å³": -1.8, "those distances in the perfect crystal, Å": {"N": [2.23, 2.23, 2.23, 2.23, 2.23, 2.23], "Ta": [2.88, 2.88]}, "guest's distance from the site, Å": 0.0, "largest move of a host atom, Å": 0.1, "strain energy of the fixed cell, eV": 0.0, "atoms around the guest (x y z from it, Å)": "N -1.54 -0.89 -1.49; N -1.54 -0.89 1.49; N 0.00 1.79 -1.49; N 0.00 1.79 1.49; N 1.55 -0.89 -1.49; N 1.55 -0.89 1.49; Ta 0.00 0.00 -2.81; Ta 0.00 0.00 2.81; Ta -2.90 -0.02 0.00; Ta -1.47 -2.51 0.00; Ta -1.44 2.53 0.00; Ta 1.48 -2.51 0.00; Ta 2.91 -0.02 0.00; Ta 1.44 2.53 0.00"}}, "on the N site": {"solution energy, eV": {"against pure N": {"r²SCAN": 9.05, "PBEsol": 8.81, "RPBE": 7.98, "optB86b-vdW": 8.74}, "Ta-rich": {"r²SCAN": 6.39, "PBEsol": 6.14, "RPBE": 6.09, "optB86b-vdW": 6.07}, "N-rich": {"r²SCAN": 9.05, "PBEsol": 8.81, "RPBE": 7.98, "optB86b-vdW": 8.74}}, "agreement": "r²SCAN, PBEsol, RPBE and optB86b-vdW put its value against pure N from 7.98 to 9.05 eV, a spread of 12% of r²SCAN's value.", "in r²SCAN": {"guest's nearest atoms' distances, Å": {"Ta": [2.33, 2.33, 2.33, 2.33, 2.34, 2.34], "N": [2.94, 2.94, 2.96, 2.96, 2.97, 2.98, 2.98, 2.99]}, "guest's Bader charge, e": -0.89, "guest's Bader volume, Å³": 11.9, "guest's moment, μB": 0.28, "relaxation volume, Å³": 10.9, "those distances in the perfect crystal, Å": {"Ta": [2.23, 2.23, 2.23, 2.23, 2.23, 2.23], "N": [2.88, 2.88]}, "guest's distance from the site, Å": 0.01, "largest move of a host atom, Å": 0.11, "strain energy of the fixed cell, eV": 0.1, "atoms around the guest (x y z from it, Å)": "Ta -1.55 0.88 -1.50; Ta -1.55 0.88 1.50; Ta 1.56 0.87 1.50; Ta 1.56 0.87 -1.50; Ta 0.01 -1.79 -1.50; Ta 0.01 -1.79 1.50; N 0.01 -0.01 -2.94; N 0.01 -0.01 2.94; N -1.50 2.55 0.00; N 1.51 2.55 0.00; N -2.97 0.01 0.00; N -1.46 -2.60 0.00; N 2.98 0.01 0.00; N 1.48 -2.60 0.00"}}, "added, as an interstitial": {"solution energy, eV": {"r²SCAN": 7.88, "PBEsol": 7.64, "RPBE": 7.68, "optB86b-vdW": 7.69}, "agreement": "r²SCAN, PBEsol, RPBE and optB86b-vdW put it from 7.64 to 7.88 eV, a spread of 3% of r²SCAN's value.", "in r²SCAN": {"form": "The guest lies off the sites, 1.69 Å from the nearest.", "guest's nearest atoms' distances, Å": {"N": [1.86, 1.86, 1.86], "Ta": [2.36, 2.36, 2.36, 2.36, 2.36, 2.36]}, "guest's Bader charge, e": -0.22, "guest's Bader volume, Å³": 8.7, "guest's moment, μB": 0.0, "relaxation volume, Å³": 13.8, "atoms around the guest (x y z from it, Å)": "N 1.61 0.93 0.00; N -1.61 0.93 0.00; N 0.00 -1.86 0.00; Ta 0.00 1.81 -1.51; Ta 0.00 1.81 1.51; Ta -1.57 -0.90 -1.51; Ta 1.57 -0.90 1.51; Ta 1.57 -0.90 -1.51; Ta -1.57 -0.90 1.51; N 1.48 0.85 2.89; N -1.48 0.85 2.89; N 1.48 0.85 -2.90; N -1.48 0.85 -2.90; N 0.00 -1.71 2.89; N 0.00 -1.71 -2.89; N 0.00 3.41 0.00; N 2.96 -1.71 0.00; N -2.96 -1.71 0.00", "strain energy of the fixed cell, eV": 0.15}}}, "compared": {"Ta-rich": {"lowest of these sites": {"r²SCAN": "Ta site", "PBEsol": "Ta site", "RPBE": "Ta site", "optB86b-vdW": "Ta site"}, "each route's highest saddle over the guest on its lowest site, eV": {"as an interstitial": {"r²SCAN": 7.7, "PBEsol": 7.63, "RPBE": 7.39, "optB86b-vdW": 7.56}, "by Ta vacancies": {"r²SCAN": 5.91, "PBEsol": 6.22, "RPBE": 5.27, "optB86b-vdW": 6.12}, "by N vacancies": {"r²SCAN": 7.25, "PBEsol": 6.65, "RPBE": 6.77, "optB86b-vdW": 6.66}}, "lowest of these routes": {"r²SCAN": "by Ta vacancies", "PBEsol": "by Ta vacancies", "RPBE": "by Ta vacancies", "optB86b-vdW": "by Ta vacancies"}}, "N-rich": {"lowest of these sites": {"r²SCAN": "Ta site", "PBEsol": "Ta site", "RPBE": "Ta site", "optB86b-vdW": "Ta site"}, "each route's highest saddle over the guest on its lowest site, eV": {"as an interstitial": {"r²SCAN": 10.35, "PBEsol": 10.3, "RPBE": 9.28, "optB86b-vdW": 10.23}, "by Ta vacancies": {"r²SCAN": 3.26, "PBEsol": 3.55, "RPBE": 3.39, "optB86b-vdW": 3.45}, "by N vacancies": {"r²SCAN": 15.21, "PBEsol": 14.66, "RPBE": 12.44, "optB86b-vdW": 14.67}}, "lowest of these routes": {"r²SCAN": "by Ta vacancies", "PBEsol": "by Ta vacancies", "RPBE": "by Ta vacancies", "optB86b-vdW": "by Ta vacancies"}}}, "notes_on_the_results": {"doubts": ["In r²SCAN the guest and a vacancy on the N sites still attract by 0.21 eV when 5.09 Å apart. If that comes from the cell's size, that site's solution, binding and activation energies are off by up to as much.", "The route as an interstitial has doubts, which its own record lists.", "The route by N vacancies has doubts, which its own record lists."]}, "run_times": ["r²SCAN relaxation of the perfect supercell, in our DFT code (128 atoms): 56 s on 16 vCPUs (AMD EPYC).", "r²SCAN single points at the full cutoff, on the fine mesh with a search for lower electronic states, and on the coarse mesh, in our DFT code, 4 runs (128 to 129 atoms): 532 to 1,223 s each on 16 vCPUs (AMD EPYC).", "single points in PBEsol, RPBE, optB86b-vdW, in our DFT code, 3 runs (128 atoms): 117 to 892 s each on 8 vCPUs (AMD EPYC).", "relaxations of a reference crystal or molecule in each functional, in our DFT code, 8 runs (1 to 2 atoms): 5 to 23 s each on 8 vCPUs (AMD EPYC).", "a search for single sites' forms with the learned potential PET-OMat-S 1.0, which only proposes structures, 2 runs (128 atoms): 64 to 85 s each on 4 vCPUs (AMD EPYC).", "r²SCAN relaxations of one site, in our DFT code, 2 runs (128 atoms): 55 to 57 s each on 8 vCPUs (AMD EPYC).", "a search for forms and paths with the learned potential PET-MAD-S 1.6, which only proposes structures, 2 runs (129 atoms): 2,641 to 3,950 s each on 8 vCPUs (AMD EPYC, Intel Xeon).", "relaxations with a learned potential, and not DFT (129 atoms): 8 s on one shared H100.", "a stretch of the search for the lowest path, which is many r²SCAN relaxations and elastic bands, in our DFT code, 5 runs (129 atoms): 2 to 3,004 s each on 16 vCPUs (AMD EPYC, Intel Xeon).", "r²SCAN single points at the full cutoff, on the fine mesh with a search for lower electronic states, and on the coarse mesh, in our DFT code (129 atoms): 760 s on 32 vCPUs (AMD EPYC).", "r²SCAN single points at the full cutoff, on the fine mesh with a search for lower electronic states, and on the coarse mesh, in our DFT code (129 atoms): 49 s on one H100.", "single points in PBEsol, RPBE, optB86b-vdW, in our DFT code (129 atoms): 22 s on one H100.", "single points in HSE06, in our DFT code (129 atoms): 63 s on one H200."]}